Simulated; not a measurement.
{"formula": "Y2PSe", "space_group": "R-3m", "property": "phonon-limited electrical resistivity", "method": {"name": "Harmonic phonons and their coupling to the electrons by linear response in r²SCAN, without spin–orbit coupling, and then the Boltzmann equation, whose result our own script scales to the converged plasma energy", "program": "dft", "known_error": "In our tests it gave 0.35 to 1.6 times the measured resistivities of 37 compounds, and typically 0.85 times."}, "notes": ["The mesh of phonons stands for a supercell 11 Å wide. The electrons' smearing of 0.4 eV, with which the phonons were calculated, can hide a weak charge-density wave. For the sums over the Fermi surface, the phonons and their coupling were interpolated onto a much denser mesh.", "The resistivity that is given without an axis is the inverse of the conductivity's mean over directions, the mean free path is a mean too, and the plasma energy a root mean square.", "In our tests on 20 superconductors, λ in r²SCAN was typically 1.5 times the value inferred from experiment."], "caution": "Some of these results are doubtful; see the notes after them.", "structure": {"cell": {"a": 4.024, "c": 20.064}, "sites": [["Y", "6c", 0, 0, 0.2572], ["P", "3a", 0, 0, 0], ["Se", "3b", 0, 0, 0.5]], "relaxed_in": "r²SCAN", "starting_structure": "a calculated one from the Alexandria database"}, "values": {"resistivity_300K_microohm_cm": 18, "resistivity_by_axis_300K_microohm_cm": {"a": 16, "c": 24}, "resistivity_rise_300K_percent_per_K": 0.37, "resistivity_77K_microohm_cm": 2.5, "resistivity_of_8nm_wire_along_best_of_three_axes_300K_microohm_cm": 36, "current_weighted_mean_free_path_300K_nm": 10, "drude_lifetime_300K_fs": 13, "electronic_thermal_conductivity_by_wiedemann_franz_300K_W_per_m_K": 41, "plasma_energy_eV": 4.6, "plasma_energy_by_axis_eV": {"a": 4.9, "c": 3.8}, "root_mean_square_fermi_speed_1e6_m_per_s": 0.75, "states_of_both_spins_at_fermi_level_per_eV_per_atom": 0.34, "electron_phonon_coupling_lambda": 0.28, "transport_electron_phonon_coupling": 0.34, "phonon_energy_below_which_half_of_the_transport_coupling_lies_meV": 18, "phonon_energy_below_which_half_of_the_resistivity_at_77K_lies_meV": 17}, "ground_state": {"method": "r²SCAN", "program": "dft", "energy_above_hull_meV_per_atom": 0, "magnetic_order": "none"}, "notes_on_the_results": {"notes": ["In μΩ cm, the resistivity is 1207 times the transport coupling, λ_tr, over the square of the plasma energy in eV, times 0.94 for how fully 300 K excites the phonons, and times 0.98 for the rest: the current favours the states that scatter least, and the bands change within kT of the Fermi level. The rise with temperature and the value at 77 K are by Ziman's formula, which at 77 K lay 10 to 80% above the full Boltzmann equation in our tests.", "The wire is a square one along a, the best of three directions at right angles, whose walls scatter every electron diffusely. Wires in other directions may differ: in our two tests on cubic metals, they gave up to 7% more in NiAl, and about twice as much in ReO₃.", "The mean free path isn't scaled to the converged plasma energy, and its convergence with the mesh for the Fermi surface wasn't checked. With an eighth of the points on the mesh for the Fermi surface, the resistivity comes out 2% lower, and changes by up to 2% along single directions, and the wire's differs by 1%. The full mesh's density of states is within 3% of the converged one. The phonons' own mesh wasn't refined. At q = (0, 0, 1.5) and q = (0.5, 0, 0.5) in the reciprocal axes of the cell that is given, where a distortion would double the primitive cell, the phonons are merely interpolated, so an instability there could be missed."]}, "run_times": {"this_property": ["r²SCAN single point (4 atoms, 108 k-points): 5 s on 4 vCPUs (Intel Xeon).", "r²SCAN relaxation (4 atoms, 500 k-points, 4 steps): 10 s on 4 vCPUs (Intel Xeon).", "r²SCAN relaxation (4 atoms, 2,704 k-points, 4 steps): 10 s on 16 vCPUs (Intel Xeon).", "r²SCAN DFPT electron–phonon coupling with its ground state, Boltzmann resistivity and Eliashberg equations (4 atoms, 432 k-points, 16-point q-mesh, 8,192-point fine k- and q-mesh): 20 min on 16 vCPUs (Intel Xeon).", "Together these used 5.5 vCPU-hours."]}}